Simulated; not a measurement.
{"formula": "Ca2TiO4", "space_group": "Pnma", "property": "large polarons", "method": {"name": "r²SCAN, by Fröhlich's model and Feynman's solution of it, from the band masses, the Born charges and the vibrations at Γ", "program": "dft", "known_error": "In our tests on six simple semiconductors and halides, the electrons' coupling lay within 20% of the value that follows from measurements in five (listed by Devreese, arXiv:cond-mat/0004497) and was half of it in CuCl (whose measured phonon we took from memory), and holes, edges of d or f bands and compounds of Pb, Bi or Po weren't tested."}, "notes": ["Masses are in electron masses, at the polar phonons' energy from each band edge, and α is the Fröhlich coupling. The model leaves out short-range forces, which can trap a carrier whatever its α.", "Here k is in the reciprocal vectors of the cell that is given.", "The remaining notes are on the crystal's structure and ground state.", "In a wide-gap oxide of Ti, V, Nb, Ta, Mo or W, the gap in r²SCAN is typically 0 to 15% below the measured edge of absorption, by our tests."], "values": {"electron_frohlich_coupling": 2.86, "electron_polaron_binding_meV": 204, "electron_polaron_mass_m_e": 2.2, "hole_frohlich_coupling": 5.38, "hole_polaron_binding_meV": 399, "hole_polaron_mass_m_e": null, "mean_longitudinal_polar_phonon_meV": 69}, "structure": {"cell": {"a": 11.358, "b": 6.754, "c": 5.39}, "sites": [["Ca", "4a", 0, 0, 0], ["Ca", "4c", 0.2224, 0.25, 0.493], ["Ti", "4c", 0.4038, 0.25, 0.9352], ["O", "4c", 0.0478, 0.25, 0.7152], ["O", "4c", 0.4071, 0.25, 0.2756], ["O", "8d", 0.1633, 0.5397, 0.2803]], "relaxed_in": "r²SCAN", "starting_structure": "a guess, made by putting other elements into another crystal's structure, and relaxing or resizing it with learned potentials"}, "ground_state": {"method": "r²SCAN", "program": "dft", "energy_above_hull_meV_per_atom": 0, "magnetic_order": "none"}, "notes_on_the_results": {"notes": ["ε∞ is 3.26 and ε₀ is 8.36, and 1/ε∞ − 1/ε₀, as a mean over directions, is 0.187. The longitudinal polar modes that screen most lie between 46 and 101 meV.", "Electrons, at Γ: the conductivity mass is 1.2, and α uses ⟨√m⟩² = 1.1. Summed over the polar modes, α is 2.86, and with a mean phonon of 69 meV the length √(ħ/2mω) is 7.0 Å. The polaron is bound by 204 meV, and its mass is 2.2.", "Holes, at the zone-boundary point k = (0.5, 0, 0.5): the conductivity mass is 3.7, and α uses ⟨√m⟩² = 3.9, over 2 bands. Summed over the polar modes, α is 5.38, and with a mean phonon of 68 meV the length √(ħ/2mω) is 3.8 Å. The polaron is bound by 399 meV, and its mass is 27. With the band's anisotropy, the coupling adds to the polaron's mass, to first order, as α = 7.10 would in a round band. The bands' mixing, which is left out, would make the polaron heavier. By direction and band, the masses run from about 1.5 to 22 or more, so one mass stands for them only roughly. The polaron's mass counts as no value, since at so strong a coupling it rises steeply with any error in α, and the carrier may trap itself.", "Each band within 0.12 eV of an edge is calculated out to 0.4 Å⁻¹ from it, and interpolated smoothly between the calculated directions. The conductivity mass is from the carriers' mean squared speed in those bands, by Boltzmann's weights. Their kT is set to two fifths of the phonons' energy, so that a parabolic band's current would be carried at that energy.", "For the coupling and the range of masses, a band is taken as a parabola in each direction, which understates α and the polaron's mass where it flattens further out. Where it doesn't reach the phonons' energy, the parabola is fitted where it comes nearest to that, and is rough. In the coupling, a split-off band counts by its Boltzmann factor at 300 K, or is left out if it's over 0.04 eV away and flat in some direction. A polaron's mass is the conductivity mass times the factor that Feynman's whole solution gives for the ellipsoid that best fits its band."]}, "run_times": {"this_property": ["r²SCAN DFPT Γ-point phonons, permittivity and Born charges with their ground state (28 atoms, 24 k-points): 12 min on 16 vCPUs (AMD EPYC).", "r²SCAN single point with band energies, 2 runs (28 atoms, 24 k-points, bands at 56 k-points): 18 to 23 s each on 16 vCPUs (Intel Xeon).", "Together these used 3.5 vCPU-hours."]}}